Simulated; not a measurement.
{"formula": "NbCrSi", "space_group": "P-62m", "property": "Bader charges", "method": {"name": "r²SCAN, with Bader's analysis of the density", "program": "our DFT code", "known_error": "In our tests on over 100 crystals, our DFT code's and VASP's mean charges of an element differed by 0.01 e in the median, and by about 0.3 e at most, in perchlorates, where our DFT code's match a calculation with all the electrons."}, "notes": ["Sites are numbered by element in the order of the structure's list, and are given only where an element's atoms differ by 0.05 e or more.", "A Bader charge is not an oxidation state: in a salt it's usually smaller, and in an alloy it also counts how the atoms share the space.", "Our own script averages the atoms' charges, and gives any maximum of the density on a bond between two like atoms of a non-metal or metalloid to those atoms.", "Electrons between the atoms, as in an electride, count as an atom's unless the density has a maximum there.", "The remaining notes are on the crystal's structure and ground state.", "r²SCAN puts the magnetic metals Cr, Fe and Co too low in energy beside many of their compounds, so one that has been made can seem unstable, most of all where that element is among its competing phases.", "r²SCAN can give a metal moments that are too large, or that the real one lacks, and can choose the wrong order."], "caution": "The crystal's structure or ground state is in some doubt; see the notes after the results.", "values": {"mean_charges_e": {"Nb": 0.94, "Cr": 0.4, "Si": -1.34}, "charges_of_unlike_sites_e": {"Si1": -1.24, "Si2": -1.39}, "mean_basin_volumes_Å3": {"Nb": 14.8, "Cr": 11.8, "Si": 17.4}}, "structure": {"cell": {"a": 6.467, "c": 3.646}, "sites": [["Nb", "3f", 0.4157, 0, 0], ["Cr", "3g", 0.7552, 0, 0.5], ["Si", "1a", 0, 0, 0], ["Si", "2d", "1/3", "2/3", 0.5]], "relaxed_in": "r²SCAN", "starting_structure": "a calculated one from the Materials Project"}, "ground_state": {"method": "r²SCAN", "program": "our DFT code", "energy_above_hull_meV_per_atom": 29, "magnetic_order": "ferromagnetic"}, "notes_on_the_results": {"notes": ["The remaining notes are on the crystal's structure and ground state.", "The crystal lies 29 meV per atom above another structure of this formula, one from our own calculations in space group Pnma."]}, "run_times": {"this_property": ["Our DFT code, r²SCAN single point with Bader charges (9 atoms, 896 k-points, spin-polarised): 94 s on 4 vCPUs (AMD EPYC)."]}}